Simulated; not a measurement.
{"formula": "SrRuP", "space_group": "P4/nmm", "property": "orbital make-up of the electronic states", "method": {"name": "r²SCAN+rVV10, with Löwdin's projections of the states", "program": "our DFT code", "known_error": "In our tests on 61 crystals, our DFT code and VASP agreed within 0.05 eV on a centre and 1 point on a share nine times in ten, but another choice of orbitals often changes a share by 10 to 60% of itself, and typically moves a centre by 0.1 eV, or by 0.3 for an early metal's d and 0.7 for a metal's p."}, "notes": ["Our DFT code projects the states on free atoms' orbitals, made orthogonal by Löwdin's method, and our own script averages over energy, so counts and shares are approximate.", "A shell's centre is the mean energy of the middle 80% of its filled states, over all its element's atoms, and its marks are the means around their 10% and 90% points. Its count includes its share of the bonds, so a formally empty shell has one too.", "Energies are from the Fermi level, and states are counted down to −12 eV, or −17 for P 3p. A shell may have gaps between its marks, so its centre is a mean and needn't be a level. Weight in a distant band can pull a mark far out, and the centre too.", "Densities of states are of both spins, and are converged to about 5%, except beside narrow peaks and in dips. Those at the Fermi level are averaged over about 0.1 eV, so beside a steep edge they take in its tail.", "The rest of the states lies in shells that aren't named, such as most elements' outer s, or in no orbital, as between the atoms. Most metals' empty p shells aren't projected on, so their neighbours' counts and shares take in part of that weight.", "The empty d shell of Sr is projected on for the shares, and not for the counts.", "The d shell of Sr is wide enough to take in part of the neighbours' states, so its weight at the Fermi level can be too high."], "structure": {"origin_choice": 2, "cell": {"a": 4.008, "c": 8.976}, "sites": [["Sr", "2c", 0.25, 0.25, 0.298], ["Ru", "2a", 0.75, 0.25, 0], ["P", "2c", 0.25, 0.25, 0.8686]], "relaxed_in": "r²SCAN+rVV10", "starting_structure": "a calculated one, made by putting other elements into a structure from the Materials Project or the Crystallography Open Database and relaxing it with the learned potential PET-OMat"}, "values": {"filled_shells": {"Ru 4d": {"electrons_per_atom": 7.6, "centre_eV": -2.86, "lower_mark_eV": -5.9, "upper_mark_eV": -0.8}, "P 3p": {"electrons_per_atom": 3.8, "centre_eV": -4.31, "lower_mark_eV": -5.9, "upper_mark_eV": -1.4}}, "states_at_the_fermi_level_per_eV_per_atom": 0.57, "mean_states_per_eV_per_atom_in_ranges_from_the_fermi_level": {"−1.5 to 0 eV": 0.77, "−0.3 to 0 eV": 0.75, "0 to 0.3 eV": 0.32, "0 to 1.5 eV": 0.44}, "shares_at_the_fermi_level_percent": {"Ru 4d": 36, "Sr 4d": 36, "P 3p": 12, "the rest": 16}, "states_at_the_fermi_level_per_eV_per_atom_of_its_element": {"Sr 4d": 0.62, "Ru 4d": 0.62, "P 3p": 0.2}}, "ground_state": {"method": "r²SCAN+rVV10", "program": "our DFT code", "energy_above_hull_meV_per_atom": 25, "magnetic_order": "none"}, "notes_on_the_results": {"notes": ["Within 1.5 eV of the Fermi level the density of states, per eV and atom and averaged over about 0.1 eV, is highest (1.31) at the lower end of that range. Within 1.5 eV of the Fermi level it is lowest (0.22) at +0.45 eV."]}, "run_times": {"this_property": ["Our DFT code, r²SCAN+rVV10 single point with density of states, 2 runs (6 atoms, 324 k-points, 2,048-point k-mesh for the density of states): 9 to 11 s each on 16 vCPUs (AMD EPYC).", "Of these, the runs added for the analysis of the shells (methods run: r²SCAN+rVV10) used 2.9 vCPU-minutes.", "Of these, the runs added for the analysis of the Fermi level (methods run: r²SCAN+rVV10) used 2.4 vCPU-minutes.", "A calculation may also rest on runs that weren't added for it."]}}